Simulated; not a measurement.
{"property": "core-level binding energies and their shifts (XPS)", "surface": "α-cristobalite SiO₂(101) with 4.9 single silanols per nm²", "species": "Sr(C5Me5)2 (bis(pentamethylcyclopentadienyl)strontium), after a reaction on the surface. It is split into C10H15Sr (bonded to the surface's O) and C10H16 (with H from the slab, with no bond to the surface). Within the adsorbate 5 Sr–C bonds opened. Within the slab 1 O–H bond opened.", "structure_from": "r²SCAN+rVV10 in our DFT code relaxed it, after a search with a learned potential. That search was for the whole adsorbate and met this product on the way, so other products may lie lower, and the barrier to it wasn't calculated. In that functional it lies at -2.40 eV from the clean slab and the free adsorbate.", "series": ["Core levels of the products of the adsorption of Sr(C5Me5)2 on the metals, nitrides and oxides that meet in selective deposition, changing the surface"], "slab": "The slab was cut from the bulk crystal, with two sheets of tetrahedra. Its lowest layers are held at the bulk's places, and their cut bonds are capped with H. Its top was annealed with the learned potential PET-MAD-S 1.6, and r²SCAN+rVV10 then chose among several forms. Here its cell has 64 O, 32 Si, 46 H, Sr and 20 C in all, on 1.63 nm², which makes 0.61 of the added species per nm².", "definition": "A binding energy is the energy that takes one electron out of that atom's core shell, with the other electrons relaxed and the nuclei held, as in the main line of an X-ray photoelectron spectrum (XPS). It counts from the clean face's vacuum level, with the substrate's own lines held where they are on the clean face, as spectra are aligned in practice. A measured spectrum counts from the sample's Fermi level, and so lies several eV lower, so it's the distances between the lines here, the substrate's included, that compare with one. A shift is this line less the other, so that a positive one is a higher binding energy. Its initial-state part is the change in the depth of the shell's Kohn–Sham level without a hole, and its final-state part is the rest, which is negative where the hole is better screened. Satellites, multiplets and vibrations are left out.", "method": "Plane-wave PAW DFT in VASP 6.6.1, in r²SCAN, HSE06 and PBEsol, all on that one structure, with a cutoff of 450 eV, real-space projectors, Gaussian smearing of 0.05 eV, the Γ point, and the Coulomb kernel cut off across the vacuum. The PAW files are O, Si_GW, H, Sr_sv and C. Each energy is the difference of two self-consistent total energies, with and without the hole (ΔSCF). The hole is spherical and has no spin, and the rest of the core is frozen. The runs have no spin. The electron leaves the slab. Our own classical correction turns the thin slab, with a hole in every cell, into a thick solid with one hole. It treats the hole as a charge in a layered dielectric (after Komsa and Pasquarello, Phys. Rev. Lett. 110, 095505, 2013), whose permittivity is the slab's own answer to a field in r²SCAN. With a hole the bands' fillings are held, with few or no empty bands, so VASP's warnings of too few bands and of their order are expected. The energy is minimised until a step gains under 3 meV, or for at most 16 steps (twice, if those still gain over 30), in PBEsol from the ground state's orbitals, and then in each other functional from the last one's. That aims at the state which grows out of the ground state, though where the hole pulls an empty level down, electrons can drift into it. Charges are Bader's, from critic2, and count the hole's own. They're only a rough guide to a shift, since a hole makes its atom's basin swell, and the border between two atoms of one element moves easily. So a species' gain of Bader electrons overstates what the hole draws from the slab, most of all where its atom is bonded to the surface. A bond here is a distance within about 0.4 Å of the sum of two covalent radii.", "scale": "The calculation gives only differences, so each functional is made to match one measured line of each element, which no shift depends on: Sr 3d5/2 at 134.2 eV from the Fermi level in strontium (as given by the X-Ray Data Booklet), with HSE06 made to match r²SCAN on SrCp2 gas instead; C 1s at 290.84 eV in CH4 gas (as given by Wang and Chong, 2025); O 1s at 539.9 eV in H2O gas (as given by Ozaki et al., 2016); Si 2p3/2 at 107.1 eV in SiH4 gas (our estimate from the 107.3 eV that Ozaki et al., 2016 give for Si 2p, which we take for the doublet's centre). ", "known_errors": "Our lab check was on OH, water and small molecules on oxides, half of them on TiO₂. r²SCAN missed 14 measured shifts between two lines of one element in one sample by 0.30 eV on average, or 11% of their mean size (HSE06 by 0.31 eV and PBEsol by 0.29 eV), and by 1.1 at most, and had the right sign in 14 of the 14 of 0.2 eV or more. It missed 4 distances between lines of unlike elements by 0.34 eV on average, or 0.16% (HSE06 by 0.26 eV and PBEsol by 0.53 eV), and by 0.5 at most. That met our own marks. It had no case like this one, with such a species on this sort of substrate, so these values' errors may be larger. The scale of Sr is set in a metallic crystal, and carries over to other materials less well. On such scales r²SCAN's binding energies of gases were off from measurements by -0.1 to +0.1 eV for Sn, -1.2 to -0.3 eV for Ti, -1.1 to -0.3 eV for Cr, +0.3 to +0.4 eV for Fe and +0.2 to +0.9 eV for Co (at most 0.3%), and no other element was tested. A distance between such a line and another element's has that error too, and shifts between like compounds should be surer. On the molecules by which we chose the PAW files, r²SCAN's shifts differed on average from those of all-electron PySCF, whose whole core relaxes, by 0.07 eV for Sr (7%; 3 molecules; 0.01 eV in the final-state part alone), 0.05 eV for C (1%; 10 molecules; 0.03 eV in the final-state part alone), 0.03 eV for O (2%; 8 molecules; 0.05 eV in the final-state part alone) and 0.18 eV for Si (7%; 6 molecules; 0.11 eV in the final-state part alone). In tests on a few insulators and semiconductors, a line moved by 0.03 eV on average and 0.16 at most with the holes twice as far apart, at the same coverage (21 holes, in PBEsol); by 0.03 eV on average and 0.10 at most with a thicker slab (9 holes, in PBEsol); by 0.01 eV on average and 0.08 at most with a finer k-mesh (15 holes, in PBEsol); by 0.03 eV on average and 0.13 at most with a cutoff of 600 eV and exact projectors (9 holes, in r²SCAN). Between our thin slabs of one compound, the distance of the substrate's own lines from each other varies by up to about 0.4 eV (0.7 in SrTiO₃). No shift of a surface species from a free molecule was checked against measurements, and such a one also has the error of the face's vacuum level. The lines are for this coverage, and include the field of the species in the other cells. In three PBEsol tests outside metals, a quarter of the coverage moved a line by 0.14 to 0.37 eV, or 14 to 27% of the species' change to the vacuum level. A line also depends on its structure: bonds 0.02 Å shorter moved one molecule's Hf 4f by 0.22 eV.", "substrate": {"about": "Its own lines are of a hole on one atom near the clean slab's middle, which is only 4 Å under its outermost atoms, moved by their initial-state shifts to the mean of that element's atoms there.", "binding_energy_eV": {"Si 2p3/2": {"r²SCAN": 108.64, "HSE06": 108.69, "PBEsol": 108.4}, "O 1s": {"r²SCAN": 537.97, "HSE06": 537.95, "PBEsol": 537.94}}, "electronic_permittivity_in_the_slab's_middle_in_r²SCAN": 2.2, "change_of_the_vacuum_level_from_the_clean_face's_in_r²SCAN_eV": -0.25}, "lines": [{"line": "Sr 3d5/2", "atom": "Sr1", "which_is": "Sr in C10H15Sr, bonded to 5 C, and to 4 O of the surface", "atoms_like_it_with_itself": 1, "bond_lengths_ang": {"C": [2.73, 2.76, 2.76, 2.79, 2.79], "surface O": [2.36, 2.6, 2.67, 2.81]}, "height_over_the_clean_face's_outermost_heavy_atom_ang": 0.7, "binding_energy_eV": {"r²SCAN": 138.47, "HSE06": 138.56, "PBEsol": 138.48}, "shifts": [{"from": "free Sr(C5Me5)2's Sr bonded to 10 C", "eV": {"r²SCAN": -0.28, "HSE06": -0.22, "PBEsol": -0.27}, "initial-state_part_in_r²SCAN_eV": -0.05, "final-state_part_in_r²SCAN_eV": -0.23}], "in_r²SCAN": {"bader_charge_without_and_with_the_hole_e": [1.6, 2.11], "species'_gain_of_bader_electrons_with_the_hole": 0.15, "correction_for_the_hole's_images_already_included_eV": 2.23}}, {"line": "C 1s", "atom": "C2", "which_is": "C in C10H15Sr, bonded to 3 C and Sr", "atoms_like_it_with_itself": 5, "bond_lengths_ang": {"C": [1.42, 1.42, 1.5], "Sr": [2.76]}, "height_over_the_clean_face's_outermost_heavy_atom_ang": 2.9, "binding_energy_eV": {"r²SCAN": 288.53, "HSE06": 288.6, "PBEsol": 288.68}, "shifts": [{"from": "free Sr(C5Me5)2's C bonded to 3 C and Sr", "eV": {"r²SCAN": -0.26, "HSE06": -0.26, "PBEsol": -0.27}, "initial-state_part_in_r²SCAN_eV": 0.21, "final-state_part_in_r²SCAN_eV": -0.47}], "in_r²SCAN": {"bader_charge_without_and_with_the_hole_e": [-0.11, -1.24], "species'_gain_of_bader_electrons_with_the_hole": 0.07, "range_of_the_like_atoms'_initial-state_shifts_from_this_one_eV": [-0.07, 0.01], "correction_for_the_hole's_images_already_included_eV": 2.31}}, {"line": "C 1s", "atom": "C3", "which_is": "C in C10H16 (which has no bond to the surface), bonded to 3 H and C", "atoms_like_it_with_itself": 5, "bond_lengths_ang": {"H": [1.09, 1.09, 1.09], "C": [1.49]}, "height_over_the_clean_face's_outermost_heavy_atom_ang": 4.7, "binding_energy_eV": {"r²SCAN": 290.26, "HSE06": 290.29, "PBEsol": 290.26}, "shifts": [{"from": "free Sr(C5Me5)2's C bonded to 3 H and C", "eV": {"r²SCAN": 0.12, "HSE06": 0.12, "PBEsol": 0.11}, "initial-state_part_in_r²SCAN_eV": 0.51, "final-state_part_in_r²SCAN_eV": -0.39}], "in_r²SCAN": {"bader_charge_without_and_with_the_hole_e": [0.05, -1.1], "species'_gain_of_bader_electrons_with_the_hole": 0.05, "range_of_the_like_atoms'_initial-state_shifts_from_this_one_eV": [-0.11, 0.19], "correction_for_the_hole's_images_already_included_eV": 2.45}}, {"line": "C 1s", "atom": "C4", "which_is": "C in C10H16 (which has no bond to the surface), bonded to 3 C", "atoms_like_it_with_itself": 4, "bond_lengths_ang": {"C": [1.35, 1.48, 1.49]}, "height_over_the_clean_face's_outermost_heavy_atom_ang": 3.9, "binding_energy_eV": {"r²SCAN": 289.55, "HSE06": 289.64, "PBEsol": 289.67}, "shifts": [{"from": "free Sr(C5Me5)2's C bonded to 3 C and Sr", "eV": {"r²SCAN": 0.77, "HSE06": 0.78, "PBEsol": 0.72}, "initial-state_part_in_r²SCAN_eV": 1.03, "final-state_part_in_r²SCAN_eV": -0.26}], "in_r²SCAN": {"bader_charge_without_and_with_the_hole_e": [0.04, -1.2], "species'_gain_of_bader_electrons_with_the_hole": 0.06, "range_of_the_like_atoms'_initial-state_shifts_from_this_one_eV": [-0.07, 0.22], "correction_for_the_hole's_images_already_included_eV": 2.36}}, {"line": "C 1s", "atom": "C5", "which_is": "C in C10H16 (which has no bond to the surface), bonded to H and 3 C", "atoms_like_it_with_itself": 1, "bond_lengths_ang": {"H": [1.1], "C": [1.51, 1.51, 1.53]}, "height_over_the_clean_face's_outermost_heavy_atom_ang": 2.8, "binding_energy_eV": {"r²SCAN": 290.04, "HSE06": 290.1, "PBEsol": 290.12}, "shifts": [{"from": "free Sr(C5Me5)2's C bonded to 3 C and Sr", "eV": {"r²SCAN": 1.25, "HSE06": 1.24, "PBEsol": 1.17}, "initial-state_part_in_r²SCAN_eV": 1.21, "final-state_part_in_r²SCAN_eV": 0.04}], "in_r²SCAN": {"bader_charge_without_and_with_the_hole_e": [0.05, -1.09], "species'_gain_of_bader_electrons_with_the_hole": 0.06, "correction_for_the_hole's_images_already_included_eV": 2.31}}, {"line": "C 1s", "atom": "C6", "which_is": "C in C10H15Sr, bonded to 3 H and C", "atoms_like_it_with_itself": 5, "bond_lengths_ang": {"H": [1.09, 1.09, 1.1], "C": [1.5]}, "height_over_the_clean_face's_outermost_heavy_atom_ang": 2.6, "binding_energy_eV": {"r²SCAN": 289.71, "HSE06": 289.73, "PBEsol": 289.7}, "shifts": [{"from": "free Sr(C5Me5)2's C bonded to 3 H and C", "eV": {"r²SCAN": -0.43, "HSE06": -0.44, "PBEsol": -0.45}, "initial-state_part_in_r²SCAN_eV": 0.25, "final-state_part_in_r²SCAN_eV": -0.68}], "in_r²SCAN": {"bader_charge_without_and_with_the_hole_e": [0.02, -1.11], "species'_gain_of_bader_electrons_with_the_hole": 0.05, "range_of_the_like_atoms'_initial-state_shifts_from_this_one_eV": [-0.05, 0.21], "correction_for_the_hole's_images_already_included_eV": 2.3}}, {"line": "O 1s", "atom": "O7", "which_is": "surface O bonded to 2 Si, and to Sr of the species", "atoms_like_it_with_itself": 1, "bond_lengths_ang": {"Si": [1.63, 1.64], "species Sr": [2.81]}, "height_over_the_clean_face's_outermost_heavy_atom_ang": -1.8, "binding_energy_eV": {"r²SCAN": 538.43, "HSE06": 538.41, "PBEsol": 538.38}, "shifts": [{"from": "the substrate's own line", "eV": {"r²SCAN": 0.45, "HSE06": 0.46, "PBEsol": 0.44}, "initial-state_part_in_r²SCAN_eV": 0.59, "final-state_part_in_r²SCAN_eV": -0.14}], "in_r²SCAN": {"bader_charge_without_and_with_the_hole_e": [-1.63, -0.91], "correction_for_the_hole's_images_already_included_eV": 2.09}}, {"line": "O 1s", "atom": "O8", "which_is": "surface O bonded to H and Si, and to Sr of the species", "atoms_like_it_with_itself": 2, "bond_lengths_ang": {"H": [0.96], "Si": [1.64], "species Sr": [2.6]}, "height_over_the_clean_face's_outermost_heavy_atom_ang": 0.1, "binding_energy_eV": {"r²SCAN": 539.06, "HSE06": 539.06, "PBEsol": 538.99}, "shifts": [{"from": "the substrate's own line", "eV": {"r²SCAN": 1.09, "HSE06": 1.1, "PBEsol": 1.05}, "initial-state_part_in_r²SCAN_eV": 0.75, "final-state_part_in_r²SCAN_eV": 0.34}], "in_r²SCAN": {"bader_charge_without_and_with_the_hole_e": [-1.49, -0.86], "range_of_the_like_atoms'_initial-state_shifts_from_this_one_eV": [0.0, 0.06], "correction_for_the_hole's_images_already_included_eV": 2.16}}, {"line": "O 1s", "atom": "O9", "which_is": "surface O bonded to Si, and to Sr of the species", "atoms_like_it_with_itself": 1, "bond_lengths_ang": {"Si": [1.57], "species Sr": [2.36]}, "height_over_the_clean_face's_outermost_heavy_atom_ang": -0.3, "binding_energy_eV": {"r²SCAN": 535.06, "HSE06": 535.01, "PBEsol": 535.16}, "shifts": [{"from": "the substrate's own line", "eV": {"r²SCAN": -2.91, "HSE06": -2.94, "PBEsol": -2.79}, "initial-state_part_in_r²SCAN_eV": -2.29, "final-state_part_in_r²SCAN_eV": -0.62}], "in_r²SCAN": {"bader_charge_without_and_with_the_hole_e": [-1.58, -0.87], "correction_for_the_hole's_images_already_included_eV": 2.13}}], "agreement_of_the_functionals": {"shifts_whose_sign_they_agree_on": 9, "shifts_whose_sign_they_disagree_on": 0, "their_mean_span": "0.05 eV, or 6% of the shifts' mean size"}, "clean_face's_top_atoms'_binding_energies_in_r²SCAN_eV": ["O bonded to H and Si, 0.3 Å deep: 538.52", "O bonded to 2 Si, 1.3 Å deep: 538.13", "O bonded to 2 Si, 1.9 Å deep: 538.04", "O bonded to 2 Si, 2.9 Å deep: 537.98"], "structure": {"about": "In Å, with z along the outward normal. The atoms with lines are numbered, and the rest of the species and the slab's nearest atoms follow.", "cell_ang": [[12.857, 0.0, 0.0], [-2.052, 12.692, 0.0], [0.0, 0.0, 24.0]], "atoms": ["Sr1 0.00 0.00 0.00", "C2 -0.71 1.48 2.22", "C3 -0.75 -7.64 4.09", "C4 -0.03 -6.69 3.20", "C5 1.54 -5.34 2.13", "C6 -0.88 2.95 1.99", "O7 -1.28 -0.36 -2.47", "O8 1.50 2.05 -0.54", "O9 1.60 -1.42 -0.99", "H 1.84 -4.39 2.58", "C -1.87 -2.06 2.56", "C -1.11 -0.77 2.44", "C 0.27 -0.55 2.69", "C 1.30 -1.57 3.08", "C 0.52 0.84 2.54", "C 1.84 1.52 2.74", "C -1.71 0.48 2.15", "C -3.17 0.68 1.90", "H -2.33 -2.37 1.60", "H -1.24 -2.89 2.87", "H -2.69 -1.98 3.28", "H 2.02 -1.78 2.29", "H 1.87 -1.24 3.95", "H 0.83 -2.52 3.35", "H 2.16 1.50 3.79", "H 1.79 2.57 2.46", "H 2.66 1.05 2.18", "H -0.64 3.54 2.87", "H -0.25 3.33 1.17", "H -1.91 3.20 1.72", "H -3.56 0.02 1.11", "H -3.41 1.70 1.59", "H -3.78 0.47 2.79", "C -2.17 -6.08 1.84", "C -0.71 -5.95 2.11", "C 1.28 -6.35 3.22", "C 2.36 -6.83 4.11", "C 2.64 -5.76 1.15", "C 0.19 -5.15 1.48", "C -0.04 -4.14 0.42", "H -2.76 -5.61 2.63", "H -2.48 -7.13 1.83", "H -2.45 -5.63 0.90", "H -1.19 -8.47 3.52", "H -1.58 -7.14 4.61", "H -0.10 -8.07 4.84", "H 1.99 -7.50 4.89", "H 2.88 -6.00 4.60", "H 3.13 -7.38 3.55", "H 2.79 -5.01 0.37", "H 3.60 -5.89 1.67", "H 2.39 -6.71 0.67", "H -1.03 -4.24 -0.04", "H 0.05 -3.13 0.83", "H 0.70 -4.21 -0.37", "H 1.99 2.43 0.19", "Si 1.59 -2.12 -2.39", "Si -2.17 1.01 -2.53", "Si -1.39 -1.91 -2.99", "Si 1.71 2.68 -2.04", "H -0.13 -7.01 0.24", "H -3.86 -3.66 0.23", "O 1.34 -5.94 -2.00", "H -2.94 -7.66 -0.56", "O -3.97 -4.25 -0.53", "O -1.91 1.57 -1.01", "H -2.17 2.46 -0.73", "O 0.08 -2.53 -2.94", "O 1.82 1.45 -3.08", "O -3.68 0.62 -2.87", "O -2.38 -2.68 -1.96", "O 0.36 3.49 -2.42", "O 2.98 3.66 -2.00", "O 2.23 -1.15 -3.56", "O -1.57 2.05 -3.60", "O -2.03 -2.00 -4.47", "O 2.40 -3.54 -2.47", "H 4.28 -1.37 -0.33", "O 5.34 -4.75 -0.94"]}, "run_times": ["the ground state of a slab in VASP, in PBEsol and then r²SCAN and then HSE06, with its answer to a field (163 atoms): 1,668 s on 16 vCPUs (AMD EPYC).", "a core hole of a slab in VASP, in PBEsol and then r²SCAN and then HSE06, 9 runs (163 atoms): 948 to 1,618 s each on 16 vCPUs (AMD EPYC, Intel Xeon)."]}